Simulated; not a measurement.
{"formula": "Gd3Co3Ga", "space_group": "Cmcm", "property": "magnetic ground state among collinear orders", "method": {"name": "r²SCAN", "program": "dft", "known_error": "On metals of V to Ni other than oxides and halides in our tests, it told rightly whether a magnet has a net moment or is an antiferromagnet in 82 of 96, made strong magnets' net moments 14% too large on average, and gave moments to 13 of 22 that have no magnetic order. Its competing phases and elements may have used one too. Put on one zero, their energies agreed within 0.13 meV per atom in nine of ten, but about one magnetic run in fifty ended in another state."}, "notes": ["The moments are spins alone, and a site's is that within a sphere whose radius is about 0.4 of its atom's shortest bond.", "A label such as Gd1 counts that element's sites, in the structure's order.", "The polarisation is averaged over about 0.1 eV.", "Moments that are too large can reverse the polarisation's sign, as they do in iron.", "r²SCAN puts the magnetic metals Cr, Fe and Co too low in energy beside many of their compounds, so one that has been made can seem unstable, most of all where that element is among its competing phases.", "In our tests r²SCAN made most magnetic metals' net moments too large, a few by over half. A weak moment can be several times too large, and even a large one may not be real."], "caution": "Some of these results are doubtful; see the notes after them.", "values": {"magnetic_order": "ferrimagnetic", "kind_of_order_is_decided_in_this_method": true, "net_moment_μB_per_formula_unit": 18.88, "magnetisation_T": 1.59, "site_moments_μB": {"Gd1": 7.23, "Gd2": 7.25, "Co1": -1.56, "Co2": -1.54}, "spin_polarisation_at_fermi_level_percent": 8, "list_of_orders": [{"order": "the ground state's order (spins opposed in none of the Co2–Co2 pairs at 2.55 Å, none at 4.84 Å, none of the Gd1–Gd2 pairs at 3.46 Å and all of the Co1–Gd1 pairs at 2.84 Å)", "energy_meV_per_magnetic_atom": -72}, {"order": "spins opposed in all of the Co2–Co2 pairs at 2.55 Å, all at 4.84 Å, none of the Gd1–Gd2 pairs at 3.46 Å and all of the Co1–Gd1 pairs at 2.84 Å", "energy_meV_per_magnetic_atom": -46}, {"order": "spins opposed in none of the Co2–Co2 pairs at 2.55 Å, none at 4.84 Å, all of the Gd1–Gd2 pairs at 3.46 Å and none of the Co1–Gd1 pairs at 2.84 Å", "energy_meV_per_magnetic_atom": -44}, {"order": "parallel spins (1.2 μB on Co)", "energy_meV_per_magnetic_atom": 0}]}, "structure": {"cell": {"a": 4.287, "b": 10.23, "c": 12.595}, "sites": [["Gd", "4c", 0, -0.0143, 0.25], ["Gd", "8f", 0, 0.2737, 0.1058], ["Co", "4c", 0, 0.6683, 0.25], ["Co", "8f", 0, 0.434, 0.5857], ["Ga", "4a", 0, 0, 0]], "relaxed_in": "r²SCAN", "starting_structure": "a calculated one from the Open Quantum Materials Database"}, "ground_state": {"method": "r²SCAN", "program": "dft", "energy_above_hull_meV_per_atom": 52}, "notes_on_the_results": {"notes": ["By their coarse meshes of k-points, the list's energies can be several meV off.", "Spins are parallel out to 2.55 Å, and opposed in all of the Co1–Gd1 pairs at 2.84 Å and in all of the Co2–Gd2 pairs at 2.92 Å.", "This is the lowest state found from 65 collinear starts. The list's distances and energies, per Gd or Co atom, are from rougher runs with fewer k-points, on one structure close to the final one. With the two compared states relaxed and with the full k-points, this state lies 67 meV per Gd or Co atom below parallel spins. The list leaves out further states, from −24 up."]}}